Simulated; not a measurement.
{"formula": "AlGe", "space_group": "P-1", "property": "band gap", "method": {"name": "HSE06, without phonons or spin–orbit coupling", "program": "dft", "known_error": "In our tests HSE06 closed several narrow gaps, of up to 0.3 eV, and an optical one of 0.75 eV. A zero can also be false where the real crystal has a lower symmetry."}, "caution": "The crystal's structure or ground state is in some doubt; see the notes after the results.", "structure": {"cell": {"a": 4.242, "b": 4.25, "c": 5.83, "alpha": 69.37, "beta": 72.01, "gamma": 60.81}, "sites": [["Al", "2i", 0.2377, 0.1179, 0.3067], ["Ge", "2i", 0.0796, 0.1924, 0.7865]], "relaxed_in": "r²SCAN", "starting_structure": "a calculated one from the Alexandria database"}, "values": {"band_gap_eV": 0.0}, "ground_state": {"method": "r²SCAN", "program": "dft", "energy_above_hull_meV_per_atom": 51, "band_gap_eV": 0.0, "magnetic_order": "none"}, "notes_on_the_results": {"notes": ["The bands touch, cross or nearly do, so any gap is under 0.05 eV.", "The band edges aren't followed once the gap has closed, so how far the bands overlap or have crossed is unknown.", "The remaining notes are on the crystal's structure and ground state.", "The ground state's bands, in r²SCAN, touch or overlap only slightly, and that functional can close a real gap."]}, "run_times": {"this_property": ["HSE06 single point with band energies (4 atoms, 224 k-points, bands at 13 k-points): 8 s on 16 vCPUs (AMD EPYC)."]}}